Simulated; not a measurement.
{"formula": "FeNi5Cu2", "space_group": "I4/mmm", "property": "optical response and colour of a metal", "method": {"name": "r²SCAN", "program": "dft", "known_error": "In our tests on 21 metals, its reflectance near 633 nm missed the measured one by 4 percentage points in the median, but by 19 to 28 in copper, TiN and AuAl₂, and in an earlier test by 38 in VN."}, "notes": ["The spectrum is that of independent particles, without local fields or spin–orbit coupling. The free electrons' damping isn't calculated, but taken as 0.1 eV. The transitions between bands are smeared by 0.1 eV, and their lifetimes, which would smooth peaks and dips, are left out.", "A reflectance is a flat surface's at normal incidence, and the colour is that of its mirror reflection in daylight. They and ε are means over polarisations. The film is free-standing and has that mean ε, and the sunlight is AM1.5G. The sphere is far smaller than the wavelength, and a value for a range is a mean over photon energy.", "r²SCAN puts the filled d bands of Cu too high, so any transitions from them begin too low, in a true metal by some tenths of an eV. These are the figures of the magnetic order that is given, and can change much with that order. The plasma energy and colour can be far off if the moments are false.", "The lowest plasmon is taken as the first energy at which ε₁ rises through zero with an ε₂ under 2, or under 5 if that zero is sharp. The strongest peak of energy loss can lie far higher. Over 8 eV ε₁ often grazes zero, so the plasmon can be many eV wide, and another zero could have counted. Its energy hasn't been tested against measurement.", "The remaining notes are on the crystal's structure and ground state.", "r²SCAN puts the magnetic metals Cr, Fe and Co too low in energy beside many of their compounds, so one that has been made can seem unstable, most of all where that element is among its competing phases.", "r²SCAN can give a metal moments that are too large, or that the real one lacks, and can choose the wrong order."], "values": {"unscreened_plasma_energy_of_free_electrons_eV": 6.04, "polarisation_of_plasmon_and_onset": "none, as they are those of the mean ε", "lowest_plasmon_eV": 11.2, "interband_onset_eV": null, "reflectance_percent": {"450 nm": 64, "550 nm": 68, "633 nm": 71, "650 nm": 70}, "permittivity_at_633_nm": {"ε1": -16, "ε2": 26}, "interband_ε2": {"0.5 eV": 47, "0.75 eV": 51, "1 eV": 47, "1.25 eV": 35, "1.5 eV": 34, "2 eV": 24, "3 eV": 11, "5 eV": 5.0}, "plasmonic_quality_−ε1/ε2_at_633_nm": 0.61, "colour_CIELAB": {"L*": 86, "a*": 1, "b*": 4, "C*": 4}, "sunlight_absorbed_by_an_opaque_piece_percent": 30, "daylight_through_a_10_nm_film_percent": 20, "width_of_hyperbolic_range_eV": 0.0, "absorption_of_a_small_sphere_in_water_um2_per_um3": {"400 to 700 nm": 15, "700 to 1350 nm": 3.6}, "mean_interband_ε2_from_800_to_2500_nm": 43}, "structure": {"cell": {"a": 3.552, "c": 13.81}, "sites": [["Fe", "2a", 0, 0, 0], ["Ni", "2b", 0, 0, 0.5], ["Ni", "8g", 0, 0.5, 0.1226], ["Cu", "4e", 0, 0, 0.2505]], "relaxed_in": "r²SCAN", "starting_structure": "a calculated one from the Alexandria database"}, "ground_state": {"method": "r²SCAN", "program": "dft", "energy_above_hull_meV_per_atom": 32, "magnetic_order": "ferromagnetic"}, "notes_on_the_results": {"notes": ["The free electrons' plasma energy is 6.04 eV (6.0 across c and 6.1 along c). The mean ε₁ first rises through zero at 6.28 eV, but with an ε₂ of 4.9 that is too damped to count as a plasmon. With such a loss a zero counts only if its width is under a fifth of its energy, and this one's width is 4.87 eV. The lowest zero that is sharp, or has little loss, is the plasmon at 11.20 eV.", "Up to 8 eV, the mean ε₂ of the transitions between bands has a local peak of 6.1 at 6.5 eV. It is already over 1 at 0.3 eV, the lowest energy that is looked at, so no onset is given. A clear window, in which it stays under 1 just above the plasmon, is looked for only where the plasmon lies under 5 eV.", "At 633 nm, depending on the polarisation, it reflects 70% across c and 72% along c, a contrast of 2 points.", "The absorption of a small sphere of it in water has no strong, clear peak between 0.5 and 5 eV, but rises to 88 μm² per μm³ by 5 eV. The sphere's plasmon needs ε₁ near −3.5 and a small ε₂.", "From 6.26 eV to 6.38 eV, ε₁ is negative for one polarisation and positive for another. But to count as hyperbolic it has to be larger in size than ε₂ in both, and no such range is 0.05 eV wide. Within that stretch it comes nearest at 6.36 eV, where ε is −0.20 + 5.5i across c and 0.23 + 5.8i along c."]}, "run_times": {"this_property": ["r²SCAN single point with independent-particle optics (8 atoms, 1,024 k-points, 512-point k-mesh for the optics, 137 bands, k·p interpolation between the k-points, spin-polarised): 3.9 min on 4 vCPUs (AMD EPYC)."]}}